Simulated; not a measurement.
{"formula": "Ba2Pd4In3Sn", "space_group": "P-4m2", "property": "electric field gradients and quadrupole couplings", "method": {"name": "r²SCAN", "program": "our DFT code", "known_error": "In our tests on 74 crystals, 83 quadrupole couplings of various elements lay typically 10% from the measured ones, and within 25% four times in five, though small ones can be far off."}, "notes": ["The gradients are for atoms at rest. Vzz is the tensor's principal value of largest size. A coupling is the size of eQVzz/h, for the isotope's tabulated quadrupole moment Q (Stone, IAEA, INDC(NDS)-0833, 2021). A site's number counts its element's sites in the structure's order.", "Spin–orbit coupling is left out, which can move the gradients at and beside In and Sn. In our tests it moved some heavy elements' by next to nothing, and Bi's in Bi₂Se₃ by over half."], "caution": "Some of these results are doubtful; see the notes after them.", "values": {"sites": {"Ba": {"Vzz_1e21_V_per_m2": 0.62, "asymmetry": 0.23, "isotope": "137Ba", "quadrupole_coupling_size_MHz": 3.56, "highest_NQR_line_MHz": 1.8}, "Pd1": {"Vzz_1e21_V_per_m2": 7.81, "asymmetry": 0.0, "isotope": "105Pd", "quadrupole_coupling_size_MHz": 125, "highest_NQR_line_MHz": 37.4}, "Pd2": {"Vzz_1e21_V_per_m2": 8.08, "asymmetry": 0.0, "isotope": "105Pd", "quadrupole_coupling_size_MHz": 129, "highest_NQR_line_MHz": 38.7}, "Pd3": {"Vzz_1e21_V_per_m2": 4.24, "asymmetry": 0.14, "isotope": "105Pd", "quadrupole_coupling_size_MHz": 67.6, "highest_NQR_line_MHz": 20.2}, "In1": {"Vzz_1e21_V_per_m2": 1.92, "asymmetry": 0.0, "Vzz_axis": "along c", "isotope": "115In", "quadrupole_coupling_size_MHz": 35.9, "highest_NQR_line_MHz": 5.98}, "In2": {"Vzz_1e21_V_per_m2": -4.23, "asymmetry": 0.13, "Vzz_axis": "along c (towards a neighbouring Pd)", "isotope": "115In", "quadrupole_coupling_size_MHz": 79.0, "highest_NQR_line_MHz": 13.2}, "Sn": {"Vzz_1e21_V_per_m2": -6.66, "asymmetry": 0.0}}}, "structure": {"cell": {"a": 4.826, "c": 10.595}, "sites": [["Ba", "2g", 0, 0.5, 0.239], ["Pd", "1a", 0, 0, 0], ["Pd", "1b", 0.5, 0.5, 0], ["Pd", "2g", 0, 0.5, 0.6235], ["In", "1c", 0.5, 0.5, 0.5], ["In", "2g", 0, 0.5, 0.8822], ["Sn", "1d", 0, 0, 0.5]], "relaxed_in": "r²SCAN", "starting_structure": "a calculated one from the Alexandria database"}, "ground_state": {"method": "r²SCAN", "program": "our DFT code", "energy_above_hull_meV_per_atom": 23, "magnetic_order": "none"}, "notes_on_the_results": {"notes": ["By Löwdin's projections, In1's p orbital along the axis of Vzz holds 0.65 electrons, and the two across it 0.65 each on average; In2's p orbital along the axis of Vzz holds 0.72 electrons, and the two across it 0.65 each on average. These counts move charge from anions to cations, so they compare only between sites with like neighbours, and to about 0.03 electron. In our tests an imbalance of under 0.2 electron followed the gradient poorly.", "The gradient at Pd1, Pd2 and Pd3 is what is left of large parts that cancel. In our repeats of gradients over 0.3 × 10²¹ V/m² that passed our other checks, our DFT code's and VASP's sizes differed by over a quarter at 3 of 36 sites of Pd and 12 of 55 of Pt.", "At Ba, Pd1, Pd2, Pd3 and Sn, a coarser mesh of k-points may change the gradient by up to a quarter, or by 0.04 × 10²¹ V/m² where it is small."]}, "run_times": {"this_property": ["Our DFT code, r²SCAN single point with electric field gradients, 2 runs (10 atoms): 16 s (768 k-points) and 32 s (1,620 k-points) on 16 vCPUs (AMD EPYC).", "Our DFT code, r²SCAN single point (10 atoms, 384 k-points): 49 s on 4 vCPUs (AMD EPYC).", "Together these used 16 vCPU-minutes."]}}